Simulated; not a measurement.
{"formula": "LaCO", "space_group": "C2/m", "property": "point defect", "of": {"defect": "interstitial H"}, "method": {"name": "DD-RSH-CAM supercell at one k-point, with the atoms held where r²SCAN left them after a search in PBEsol, and corrected for its size", "program": "VASP 6.6.1, with our DFT code for the band gap and the permittivities, and pydefect 0.10.1 for the correction", "known_error": "This sort of defect wasn't checked systematically, but donors' levels deeper than 0.1 eV were 0.4 eV from measured ones on average, and anion vacancies' 0.2 eV."}, "notes": ["Charges from +1 to −1 were calculated, in a supercell of 48 atoms whose images lie 9.7 Å apart. There, at one mean-value k-point, away from Γ, VASP relaxed twelve defect structures with PBEsol, and then, with r²SCAN, the best at each charge that the defect held. A relaxation stops, often at its first step in the second functional, once it is predicted to gain under 4 meV more in the first or 8 meV in the second, and that gain is counted. One that runs out of steps may have up to 50 meV left. The size correction (after Kumagai and Oba) uses a static permittivity of 12.9 to 15.1 by axis.", "VASP then ran DD-RSH-CAM on four of the defect's structures and on the perfect cell, with the atoms held. Those are the states that were stable in r²SCAN or might become so, and the hybrid hasn't tested any other charge. The valence-band top is the perfect cell's highest level, moved by r²SCAN's step from its k-point to the true top, and the gap of 5.5 eV is DD-RSH-CAM's by our DFT code. DD-RSH-CAM's share of exact exchange falls from 100% at short range to 23% at long range, which is the inverse of the crystal's electronic permittivity, and is half way between at 0.3 Å.", "Only its likeliest places were calculated, so a lower one may have been missed. Only the nearest neighbours are listed, so longer bonds may be left out.", "In our tests on nine oxides of Zn, Cd or main-group metals, DD-RSH-CAM's gap was always wider than the measured one, by 0.7 eV on average. So this gap may be too wide, and levels may lie nearer one edge or both than is given.", "The remaining notes are on the crystal's structure and ground state.", "The gap in r²SCAN is typically 20 to 30% too narrow, by our tests."], "caution": "Some of these results are doubtful; see the notes after them.", "values": {"host_band_gap_eV": 5.51, "stable_charges": [1, -1], "transition_levels": [{"charges": "+1/-1", "above_valence_band_eV": 3.63, "below_conduction_band_eV": 1.88}]}, "structure": {"cell": {"a": 7.087, "b": 4.003, "c": 7.351, "beta": 95.47}, "sites": [["La", "4i", 0.184, 0, 0.2077], ["C", "4i", 0.4594, 0, 0.5718], ["O", "4i", 0.1524, 0, 0.8794]], "relaxed_in": "r²SCAN", "starting_structure": "a calculated one from the Materials Project"}, "ground_state": {"method": "r²SCAN", "program": "our DFT code", "energy_above_hull_meV_per_atom": 34, "magnetic_order": "none"}, "notes_on_the_results": {"notes": ["As the Fermi level rises through the gap, the defect's charge goes from +1 to −1. (+1/−1) lies 3.63 eV above the valence-band top and 1.88 eV below the conduction-band bottom. It takes more than one electron at once (negative U), and there the charge 0 lies 0.37 eV higher.", "Counting from the valence-band top, the study from r²SCAN's energies, in HSE06's gap of 4.4 eV, has (+1/0) at 2.86 eV; (0/−1) at 3.02 eV. That puts (+1/0) 1.57 eV and (0/−1) 1.40 eV below HSE06's conduction-band bottom. That study's energy at a charge of 0 isn't plain r²SCAN's, whose self-interaction tends to spread a carrier. The trapped electron's energy is taken from its orbital, as calculated in the same structure without that carrier. Not all of that study's levels are settled.", "At a charge of +1, it has 1 C at 1.08 Å, and one C atom has moved 1.0 Å towards it. At a charge of −1, it has 6 O at 2.59 to 2.63 Å, 6 La at 2.68 to 2.76 Å and 2 C at 3.15 Å.", "At a charge of +1, DD-RSH-CAM leaves a force of 0.8 eV/Å, net of any in the perfect cell, on an atom, so that state might gain up to some tenths of an eV by relaxing. With self-interaction taken out, the study in r²SCAN traps an electron 1.57 eV from the conduction-band bottom, at a charge of 0. Methods can differ by half an eV or more on such a carrier, even on one structure.", "Much of the conduction-band bottom lies on La, whose 4f levels r²SCAN misplaces, so the defect's levels are less sure than usual."]}, "run_times": {"this_property": ["Our DFT code, r²SCAN DFPT permittivity and Born charges with their ground state (6 atoms, 96 k-points, further k-points of its own for the field's response): 7 s on 16 vCPUs (AMD EPYC).", "Our DFT code, RPA@r²SCAN dielectric matrix at one q-point with its ground state (6 atoms, 4 k-points, 932 empty bands, 150 eV screening cutoff): 10 s on 16 vCPUs (AMD EPYC).", "Our DFT code, DD-RSH-CAM single point (6 atoms, 50 k-points): 10 s on 16 vCPUs (AMD EPYC).", "Our DFT code, DD-RSH-CAM's screened stand-in single point with band energies (6 atoms, 50 k-points, bands at 3 k-points): 26 s on 16 vCPUs (AMD EPYC).", "Our DFT code, r²SCAN single point (6 atoms, 96 k-points): 7 s on 4 vCPUs (AMD EPYC).", "Our DFT code, HSE06 single point with band energies (6 atoms, 50 k-points, bands at 3 k-points): 30 s on 16 vCPUs (AMD EPYC).", "Our DFT code, r²SCAN single point with band energies (6 atoms, 192 k-points, bands at 4 k-points): 9 s on 4 vCPUs (AMD EPYC).", "Our DFT code, r²SCAN DFPT Γ-point phonons, permittivity and Born charges with their ground state (6 atoms, 96 k-points, further k-points of its own for the field's response): 13 s on 16 vCPUs (AMD EPYC).", "pydefect, finite-size charge corrections, 25 runs: 2 to 5 s each on 4 vCPUs, summing to 67 s.", "Its runs, timed or not, include those on the perfect crystal, and the semilocal search for the defect's structures."]}}